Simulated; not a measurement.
{"formula": "SeF", "space_group": "P1", "property": "Bader charges", "method": {"name": "r²SCAN+rVV10, with Bader's analysis of the density", "program": "our DFT code", "known_error": "In our tests on over 100 crystals, our DFT code's and VASP's mean charges of an element differed by 0.01 e in the median, and by about 0.3 e at most, in perchlorates, where our DFT code's match a calculation with all the electrons."}, "notes": ["Sites are numbered by element in the order of the structure's list, and are given only where an element's atoms differ by 0.05 e or more.", "A Bader charge is not an oxidation state: in a salt it's usually smaller, and in an alloy it also counts how the atoms share the space.", "Our own script averages the atoms' charges, and gives any maximum of the density on a bond between two like atoms of a non-metal or metalloid to those atoms.", "The remaining notes are on the crystal's structure and ground state.", "The gap of a halide in r²SCAN+rVV10 is typically 25 to 35% too narrow, by our tests."], "caution": "The crystal's structure or ground state is in some doubt; see the notes after the results.", "structure": {"cell": {"a": 4.84, "b": 4.476, "c": 8.126, "alpha": 85.95, "beta": 69.21, "gamma": 83.68}, "sites": [["Se", "1a", 0, 0, 0], ["Se", "1a", 0.3044, 0.6452, 0.4569], ["Se", "1a", 0.4995, 0.6561, 0.6843], ["Se", "1a", 0.8798, 0.9794, 0.5654], ["F", "1a", -0.0437, 0.36, 0.8847], ["F", "1a", 0.3178, 0.1296, 0.0058], ["F", "1a", 0.7604, 0.1733, 0.1858], ["F", "1a", 1.0683, 0.7006, 0.1444]], "relaxed_in": "r²SCAN+rVV10", "starting_structure": "a calculated one from the Alexandria database"}, "values": {"mean_charges_e": {"Se": 0.64, "F": -0.64}, "charges_of_unlike_sites_e": {"Se1": 2.38, "Se2": 0.07, "Se3": 0.03, "Se4": 0.06, "F1": -0.67, "F2": -0.61, "F3": -0.61, "F4": -0.65}, "mean_basin_volumes_Å3": {"Se": 25.0, "F": 15.3}}, "ground_state": {"method": "r²SCAN+rVV10", "program": "our DFT code", "energy_above_hull_meV_per_atom": 33, "magnetic_order": "none"}, "notes_on_the_results": {"notes": ["The remaining notes are on the crystal's structure and ground state.", "The crystal's relaxation moved far from the starting structure."]}, "run_times": {"this_property": ["Our DFT code, r²SCAN+rVV10 single point with Bader charges (8 atoms, 270 k-points): 17 s on 16 vCPUs (AMD EPYC)."]}}